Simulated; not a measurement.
{"formula": "Tm2CdS4", "space_group": "Fd-3m", "property": "electronic permittivity and Born charges", "method": {"name": "HSE06 perturbation theory, with the ions held, on the structure from r²SCAN", "program": "our DFT code", "known_error": "In our tests of HSE06 on 19 crystals without moments, the electronic permittivity was typically 2% from the measured one, and at worst 35% too low, but no tested crystal had 4f in the core."}, "notes": ["The indices and the reflectance, at normal incidence, hold well below the gap and above the vibrations, and the polarisability is by Clausius and Mossotti's relation.", "Tensors have x along a and y in the plane of a and b, and a Born tensor is that of the atom at its site's listed position, with a row for each direction of the field.", "The structure's stability wasn't tested in HSE06.", "The remaining notes are on the crystal's structure and ground state.", "Tm is calculated as trivalent, with its 4f electrons held in the core, so their moment and levels are left out. Its PAW file is pslibrary's, regenerated with an added f projector that was set by agreement with VASP.", "Tm's empty 4f level may really lie below the conduction band, and narrow the gap.", "The gap in r²SCAN is typically 20 to 30% too narrow, by our tests."], "caution": "Some of these results are doubtful; see the notes after them.", "values": {"electronic_permittivity": 5.27, "refractive_index": 2.3, "principal_refractive_indices": [2.296, 2.296, 2.296], "birefringence": 0.0, "reflectance_below_the_gap": 0.155, "electronic_polarisability_Å3_per_formula_unit": 24.1, "electronic_permittivity_tensor": [[5.27, 0, 0], [0, 5.27, 0], [0, 0, 5.27]], "born_charges_e": [{"site": "Tm", "mean": 3.62, "tensor": [[3.62, 0.41, 0.41], [0.41, 3.62, 0.41], [0.41, 0.41, 3.62]]}, {"site": "Cd", "mean": 2.58}, {"site": "S", "mean": -2.45, "tensor": [[-2.45, -0.2, -0.2], [-0.2, -2.45, -0.2], [-0.2, -0.2, -2.45]]}]}, "structure": {"origin_choice": 2, "cell": {"a": 11.113}, "sites": [["Tm", "16c", 0, 0, 0], ["Cd", "8b", 0.375, 0.375, 0.375], ["S", "32e", 0.2422, 0.2422, 0.2422]], "relaxed_in": "r²SCAN", "starting_structure": "a calculated one from the Materials Project"}, "ground_state": {"method": "r²SCAN", "program": "our DFT code", "energy_above_hull_meV_per_atom": 0, "magnetic_order_without_4f_moments": "none"}, "notes_on_the_results": {"notes": ["The field's k-mesh was a little too coarse. So HSE06's response is corrected by two thirds of the change that r²SCAN shows from that mesh to a converged one, since HSE06's electronic permittivity changed by about that share in our tests. Uncorrected, the mean electronic permittivity is 5.15.", "The remaining notes are on the crystal's structure and ground state.", "Learned potentials relaxed some other structures of this formula and put them higher, and DFT didn't calculate them, so one may still be lower."]}, "run_times": {"this_property": ["Our DFT code, HSE06 single point (14 atoms, 16 k-points): 27 s on 16 vCPUs (AMD EPYC).", "Our DFT code, HSE06 DFPT permittivity and Born charges with their ground state (14 atoms, 16 k-points): 2.8 min on 16 vCPUs (AMD EPYC).", "Our DFT code, r²SCAN DFPT permittivity and Born charges with their ground state (14 atoms, 16 k-points): 59 s on 4 vCPUs (AMD EPYC).", "Our DFT code, r²SCAN DFPT permittivity and Born charges with their ground state (14 atoms, 4×4×4 k-mesh, 6×6×6 k-mesh for the field's response in a reduced basis): 3.0 min on 16 vCPUs (AMD EPYC).", "Together these used 1.7 vCPU-hours."]}}